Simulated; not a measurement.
{"property": "adsorption energy", "adsorbate": "WF6", "adsorbate_name": "tungsten hexafluoride", "adsorbate_formula": "F6W", "surface": "bare amorphous HfO₂", "series": ["Adsorption of WF6 on bare HfO₂, changing its form and face", "Adsorption of WF6 on amorphous HfO₂, changing how the surface is ended"], "definition": "The energy of the slab with one adsorbate, less those of the relaxed clean slab and the free adsorbate, so that a negative one means binding. It has no zero-point, thermal or spin–orbit term.", "method": "Plane-wave PAW DFT, with a dipole correction and Gaussian smearing of 0.01 eV, extrapolated to none. r²SCAN+rVV10 relaxed the slabs at a cutoff of 570 eV with the Γ point. rev-vdW-DF2, RPBE-D3, HSE06-D3 and ωB97M-V are self-consistent single points on those structures, at 510 eV (570 for ωB97M-V). D3 is the dftd3 library's, with zero damping for RPBE and Becke–Johnson damping for HSE06. The free adsorbate is in a box, at Γ. The DFT code's cutoffs are the middle of a smooth edge, and its single points have its search for lower electronic states. The slab's runs have no spin, and that with the adsorbate was tested for a magnetic state.", "slab": "The slab was cut from a glass that the learned potential PET-MAD-S 1.6 quenched from the melt, and that r²SCAN+rVV10 relaxed to zero stress. Its lower part is held, and carries three split water molecules. That potential placed the water, and annealed the slab, and r²SCAN+rVV10 then chose among several forms. Its cell has 59 O, 28 Hf and 6 H, and one adsorbate on one side, which is 0.84 per nm².", "search": "The learned potential PET-MAD with D3 and another learned potential proposed poses from 240 starts and 48 further moves. DFT took a few steps in 13 trials, and went on to relax 3. The search was for the whole molecule, and didn't look for its reactions, whose products may lie much lower. Starts were put in contact, so a barrier may lie between the gas and a structure here.", "known_errors": "Against 25 measured energies of small molecules on bare MgO, TiO₂ and ZnO, r²SCAN+rVV10 passed our check. It missed them by 0.12 eV on average (20% of their mean), always binding too strongly, and changes between like cases by 0.08 eV (23%). The other methods' errors in the energies were 9% in rev-vdW-DF2, 17% in RPBE-D3, 24% in HSE06-D3 and 19% in ωB97M-V. None of those adsorbates had F or W, so this case counts as unchecked. In 76 adsorptions of molecules on silicon and, less often, its oxide and nitride, mostly weak ones, the mean differences from our values corrected to CCSD(T) were 8% (0.05 eV) for r²SCAN+rVV10, 10% for rev-vdW-DF2, 12% for ωB97M-V, 15% for RPBE-D3 and 17% for HSE06-D3. In 70 random cases, two searches that were at least as thorough as this one differed by over 0.05 eV in five (by up to 1.2 eV, or about 50%), and in a sixth only one of them found a minimum with the molecule whole. So a lower structure is missed in a few per cent or more. In 25 cases, 1.3 to 2 times the area moved the energy by 0.02 eV on average (1%), and 0.19 at most. In 27 cases on nine crystalline faces, a slab half as thick again moved it by 0.01 eV on average (1%) and 0.08 at most, but on rutile TiO₂(110) the thickness moved it by up to 0.3 eV (12%). ", "notes": ["This is one patch of 1.2 nm² of one glass, whose sites differ from each other and from other patches'."], "adsorption_energy_eV": {"r²SCAN+rVV10": -2.8, "rev-vdW-DF2": -2.17, "RPBE-D3": -1.59, "HSE06-D3": -2.72, "ωB97M-V": -2.8}, "agreement": "The 5 functionals agree on the sign. They span 1.21 eV, or 43% of r²SCAN+rVV10's value.", "lower_product_from_another_start": {"about": "So in r²SCAN+rVV10 the whole adsorbate is at best metastable. The barrier to this wasn't calculated and may be high, and other products may lie lower.", "binding": "It is split into F5W (bonded to the surface's Hf and O) and F (bonded to the surface's Hf). Within the adsorbate 1 W–F bond opened. Within the slab 3 Hf–O bonds opened and 1 Hf–O bond formed.", "energy_from_the_same_zero_eV": {"r²SCAN+rVV10": -3.46, "rev-vdW-DF2": -2.64, "RPBE-D3": -2.04, "HSE06-D3": -3.3, "ωB97M-V": -3.44}}, "in_r²SCAN+rVV10": {"geometry": {"about": "A bond here is a distance within 0.4 Å of the sum of two covalent radii, or 0.3 Å with H.", "binding": "Its W is bonded to 1 O of the surface; 2 of its F are each bonded to 1 Hf of the surface; 1 of its F is bonded to 2 Hf of the surface. Within the slab 3 Hf–O bonds opened and 2 Hf–O bonds formed.", "bonds_to_the_surface": {"adsorbate W (which had bonds to 6 F) to surface O (which had bonds to 2 Hf)": {"ang": [1.76], "bond_index_ICOBI": [1.46]}, "adsorbate F (which had bonds to 1 W) to surface Hf (which had bonds to 5 O)": {"ang": [2.18, 2.29], "bond_index_ICOBI": [0.34, 0.2]}, "adsorbate F (which had bonds to 1 W) to surface Hf (which had bonds to 6 O)": {"ang": [2.2, 2.26], "bond_index_ICOBI": [0.29, 0.29]}}, "height_of_its_lowest_F_over_the_outermost_O_ang": -0.22, "its_most_changed_bonds_free_and_adsorbed_ang": {"W–F": [[1.838, 2.104], [1.838, 2.088], [1.838, 2.084], [1.838, 1.863]]}, "largest_move_in_the_slab_but_for_H_ang": {"O": 1.12}, "shortest_distance_to_its_periodic_images_ang": 7.27}, "parts_of_the_energy_eV": {"straining_the_slab": 5.25, "straining_the_adsorbate": 5.22, "joining_the_two_in_those_shapes": -13.27}, "rVV10's_term_within_the_whole_eV": -0.45, "bader_charges_e": {"net_on_the_adsorbate's_atoms": -0.6, "at_its_closest_bonds_before_and_after": {"adsorbate W (which had bonds to 6 F)": [3.51, 3.36], "surface O (which had bonds to 2 Hf)": [-1.26, -1.02], "surface Hf (which had bonds to 6 O)": [2.65, 2.73], "adsorbate F (which had bonds to 1 W)": [-0.58, -0.72]}}, "dipole_of_the_free_adsorbate_debye": 0.0, "shift_of_the_vacuum_level_on_adsorption_eV": 0.74, "other_relaxed_structures": [{"binding": "Its W is bonded to 1 O of the surface; 2 of its F are each bonded to 1 Hf of the surface.", "closest_bonds": ["adsorbate W (which had bonds to 6 F) to surface O (which had bonds to 2 Hf), 1.84 Å", "adsorbate F (which had bonds to 1 W) to surface Hf (which had bonds to 5 O), 2.03 Å"], "energy_from_the_same_zero_eV": -2.79}], "structure": {"about": "In Å, from the slab's nearest atom, with z along the outward normal.", "cell_ang": [[11.045, 0.0, 0.0], [-0.301, 10.819, 0.0], [0.0, 0.0, 32.0]], "adsorbate": ["W -0.20 1.16 1.31", "F 1.88 0.97 1.33", "F -1.92 0.74 1.80", "F 0.12 2.70 2.30", "F 0.16 0.09 2.75", "F -1.45 2.41 0.20", "F 0.77 2.41 -0.07"], "nearest_atoms_of_the_slab": ["O 0.00 0.00 0.00", "Hf 2.88 1.61 -0.50", "Hf -0.48 3.28 -1.65", "O 1.47 3.49 -2.08", "O -0.72 1.33 -2.07", "O 3.18 3.45 0.15", "O 4.42 0.46 -0.06", "O -1.35 5.11 -1.10", "O 2.00 0.37 -2.04", "O -2.38 3.27 -2.65", "Hf 2.71 4.90 -1.02", "Hf -2.66 1.20 -2.89", "O -3.43 -0.14 -1.46", "Hf 0.20 -0.57 -2.10", "O 1.14 6.03 -0.75", "O 4.00 2.03 -2.11"]}}, "orbital_levels_from_the_vacuum_eV": {"about": "A thin slab's edges differ from a thick crystal's, and may be those of either face. An empty level within 1.2 eV of the vacuum is left out.", "r²SCAN+rVV10": {"clean_slab_over_the_whole_zone": {"highest_filled": -7.07, "lowest_empty": -2.8}, "free_adsorbate": {"highest_filled": -11.17, "lowest_empty": -5.23}, "with_the_adsorbate_on_the_mesh": {"highest_filled": -7.87, "lowest_empty": -4.75, "shares_of_those_on_the_adsorbate": [0.0, 0.79]}}, "HSE06": {"clean_slab_over_the_whole_zone": {"highest_filled": -7.76, "lowest_empty": -2.43}, "free_adsorbate": {"highest_filled": -12.37, "lowest_empty": -4.98}, "with_the_adsorbate_on_the_mesh": {"highest_filled": -8.62, "lowest_empty": -4.45, "shares_of_those_on_the_adsorbate": [0.0, 0.78]}}}, "runs_below": "They are those on the slab with its adsorbate, and any that ran out of memory. The references' had like inputs, and are left out with their warnings. The first steps were stopped after six on purpose, which the DFT code can call a failure.", "run_times": ["relaxations with a learned potential, and not DFT (100 atoms): 25 s on one shared H100.", "search for poses with the learned potential PET-MAD-S 1.6.0 and D3 (100 atoms): 1,048 s on 16 vCPUs (AMD EPYC).", "r²SCAN+rVV10 first steps from several poses in the DFT code, 4 runs (100 atoms): 160 to 874 s each on 8 vCPUs (AMD EPYC, Intel Xeon).", "r²SCAN+rVV10 relaxation, 3 runs (100 atoms): 96 to 214 s each on 8 vCPUs (AMD EPYC, Intel Xeon).", "r²SCAN+rVV10 single point, 3 runs (100 atoms): 241 to 1,049 s each on 8 vCPUs (AMD EPYC, Intel Xeon).", "rev-vdW-DF2 and RPBE single points, 2 runs (100 atoms): 46 to 56 s each on 8 vCPUs (AMD EPYC).", "HSE06 single point, 2 runs (100 atoms): 489 to 1,135 s each on 8 vCPUs (AMD EPYC, Intel Xeon).", "run in the DFT code that needed more memory, 2 runs: 706 to 1,334 s each on 8 vCPUs (AMD EPYC, Intel Xeon).", "ωB97M-V single point, 2 runs (100 atoms): 976 to 1,731 s each on 16 vCPUs (AMD EPYC)."]}